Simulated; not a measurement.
{"formula": "SrVF5", "space_group": "P2_1/c", "property": "magnetic ground state among collinear orders", "method": {"name": "r²SCAN+U (U = 1 eV on V)", "program": "dft", "known_error": "On oxides and halides with a U in our tests, it told rightly whether a magnet has a net moment or is an antiferromagnet in 158 of 184, missed measured ordered moments by 0.3 μB on average, and gave an order to 10 of 11 that really have none. Its competing phases and elements may have used one too. Put on one zero, their energies agreed within 0.13 meV per atom in nine of ten, but about one magnetic run in fifty ended in another state."}, "notes": ["The moments are spins alone, and a site's is that within a sphere whose radius is about 0.4 of its atom's shortest bond.", "A label such as V1 counts that element's sites, in the structure's order.", "In our tests on five chlorides and bromides, the gap in r²SCAN with a U was up to 1.5 eV too narrow. We have tested no fluoride, whose gap may be several eV too narrow."], "caution": "Some of these results are doubtful; see the notes after them.", "values": {"magnetic_order": "antiferromagnetic", "kind_of_order_is_decided_in_this_method": false, "net_moment_μB_per_formula_unit": 0.0, "site_moments_μB": {"V1": [1.51, -1.51], "V2": [1.5, -1.5]}, "list_of_orders": [{"order": "the ground state's order (spins opposed in all of the V1–V2 pairs at 3.88 Å, all of the V2–V2 pairs at 5.09 Å and all of the V1–V1 pairs at 5.13 Å)", "energy_meV_per_magnetic_atom": -0.6}, {"order": "spins opposed in all of the V1–V2 pairs at 3.88 Å, all of the V2–V2 pairs at 5.09 Å and none of the V1–V1 pairs at 5.13 Å", "energy_meV_per_magnetic_atom": -0.6}, {"order": "spins opposed in all of the V1–V2 pairs at 3.88 Å, none of the V2–V2 pairs at 5.09 Å and all of the V1–V1 pairs at 5.13 Å", "energy_meV_per_magnetic_atom": -0.6}, {"order": "parallel spins", "energy_meV_per_magnetic_atom": 0}]}, "structure": {"cell": {"a": 7.061, "b": 7.251, "c": 14.702, "beta": 94.73}, "sites": [["Sr", "4e", 0.001, 0.1576, 0.138], ["Sr", "4e", 0.3087, 0.1612, 0.4156], ["V", "4e", 0.1897, 0.6846, 0.1256], ["V", "4e", 0.4934, 0.6193, 0.3369], ["F", "4e", -0.0048, 0.0099, 0.6069], ["F", "4e", 0.0284, 0.6876, 0.7059], ["F", "4e", 0.0454, 0.6742, 0.5349], ["F", "4e", 0.3032, 0.5049, 0.4059], ["F", "4e", 0.3021, 0.5538, 0.2305], ["F", "4e", 0.3135, 0.1603, 0.2438], ["F", "4e", 0.3115, 0.1946, 0.0683], ["F", "4e", 0.3477, 0.5782, 0.0417], ["F", "4e", 0.3557, 0.6623, 0.8495], ["F", "4e", 0.4029, 0.6351, 0.6485]], "relaxed_in": "r²SCAN+U (U = 1 eV on V)", "starting_structure": "a measured one from the Crystallography Open Database"}, "ground_state": {"method": "r²SCAN+U", "program": "dft", "energy_above_hull_meV_per_atom": 0}, "notes_on_the_results": {"notes": ["By their coarse meshes of k-points, the list's energies can be several meV off.", "The lowest orders that were compared lie within 1 meV per magnetic atom of each other, so in this method the crystal would order only below about 10 K, if at all, unless other pairs of spins couple more strongly.", "The magnetic order is undecided, since the lowest states are too close to rank with confidence. One of them has a net moment of 1.0 μB per formula unit, and the values are for another. Spins are parallel out to 3.66 Å, and opposed in all of the V1–V2 pairs at 3.88 Å and in all of the V2–V2 pairs at 4.44 Å. The pairs that F bridges at over 140° are V–F–V at 3.88 Å (153°), all opposed.", "This is the lowest state found from 55 collinear starts. The list's distances and energies, per V, are from rougher runs with fewer k-points, on the structure relaxed from parallel spins. With the full k-points, and relaxed only where that promised a gain, this state lies 0.6 meV per V below parallel spins. Relaxing this order promised next to no gain, so its structure is the one to which the parallel start relaxed. The gap depends on the order: in r²SCAN+U and on the same k-points, another state, with a net moment of 1.0 μB per formula unit, has a gap that is 0.06 eV narrower. The list leaves out further states, from −0.6 up.", "The electrons with a U may settle in several states, and this is the lowest that a search found in this cell."]}}